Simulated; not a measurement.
{"formula": "BaMg(CO3)2", "space_group": "R-3", "property": "point defect", "of": {"defect": "Ce on Ba's site"}, "method": {"name": "r²SCAN supercell at one k-point, searched from several starting structures in PBEsol, corrected for its size, and set against HSE06's band edges", "program": "VASP 6.6.1, with our DFT code for the band edges and the permittivity, and pydefect 0.10.1 for the correction", "known_error": "Levels of a 4f shell weren't checked against measurement, but in r²SCAN Eu's lay 1.1 and 2.9 eV nearer the valence band, in two crystals, than an empirical model of spectra puts them; formation energies were 0.5 eV off for Schottky and Frenkel pairs, nearly all in halides, and a like calculation of neutral oxygen vacancies was 0.8 eV off."}, "notes": ["Charges from +2 to −4 were calculated, in a supercell of 60 atoms whose images lie 9.5 Å apart. There, at one mean-value k-point, away from Γ, VASP relaxed 32 defect structures with PBEsol, and then, with r²SCAN, the best at each charge that the defect held. A relaxation stops, often at its first step in the second functional, once it is predicted to gain under 4 meV more in the first or 8 meV in the second, and that gain is counted. One that runs out of steps may have up to 50 meV left. The size correction (after Kumagai and Oba) uses a static permittivity of 9.2 to 12.8 by axis.", "Each charge's spin was chosen at a k-point that splits degenerate levels, and in PBEsol unless another came close there, so a higher one may be the true one. Only the nearest neighbours are listed, so longer bonds may be left out.", "The remaining notes are on the crystal's structure and ground state.", "The gap in r²SCAN is typically 20 to 30% too narrow, by our tests."], "caution": "Some of these results are doubtful; see the notes after them.", "values": {"stable_charges": null, "transition_levels": null, "formation_energy_with_fermi_level_at_valence_band_top_eV": null, "formation_energy_with_fermi_level_in_mid_gap_eV": null}, "structure": {"cell": {"a": 5.031, "c": 16.669}, "sites": [["Ba", "3a", 0, 0, 0], ["Mg", "3b", 0, 0, 0.5], ["C", "6c", 0, 0, 0.2395], ["O", "18f", 0.0408, 0.4908, 0.9083]], "relaxed_in": "r²SCAN", "starting_structure": "a calculated one from the Alexandria database"}, "ground_state": {"method": "r²SCAN", "program": "our DFT code", "energy_above_hull_meV_per_atom": 2, "magnetic_order": "none"}, "notes_on_the_results": {"notes": ["The band edges are HSE06's, by our DFT code, 6.3 eV apart. Aligned by the mean electrostatic potential, HSE06's valence-band top lies 0.90 eV below r²SCAN's, and its conduction-band bottom 0.45 eV above r²SCAN's, whose gap is 4.90 eV with the supercell's settings. Unless it is said below, a deep level stays put while those edges move, so its depth changes by that edge's shift.", "The defect's levels aren't settled, since at a charge of +2, 0, −2 and −4 a run didn't finish or didn't settle.", "The study goes on without counting those runs of the defect, so none of the numbers below is settled. As the Fermi level rises through the gap, the defect's charge goes from +2 to +1, then −1, then −3. (+2/+1) lies 0.66 eV above the valence-band top and 5.59 eV below the conduction-band bottom. (+1/−1) lies 4.75 eV above the valence-band top and 1.50 eV below the conduction-band bottom. It takes more than one electron at once (negative U), and there the charge 0 lies 0.25 eV higher. (−1/−3) lies 5.59 eV above the valence-band top and 0.66 eV below the conduction-band bottom. It takes more than one electron at once, but there the charge −2 lies 0.00 eV higher, so near that a negative U isn't shown.", "At a charge of +2, it has 9 O at 2.42 to 2.79 Å and 6 C at 3.01 to 3.39 Å, where Ba had 12 O at 2.82 to 3.08 Å and 6 C at 3.30 Å (of which 3 O are now 3.40 to 3.58 Å away), and lies 0.3 Å off the site. At a charge of +1, with one unpaired electron and 96% of the atoms' spin on one Ce, it has 9 O at 2.53 to 2.91 Å and 6 C at 3.08 to 3.39 Å, where Ba had 12 O at 2.82 to 3.08 Å and 6 C at 3.30 Å (of which 3 O are now 3.35 to 3.49 Å away). At a charge of −1, with one unpaired electron and 96% of the atoms' spin on one Ce, it has 9 O at 2.49 to 3.02 Å and 4 C at 2.72 to 3.04 Å, where Ba had 12 O at 2.82 to 3.08 Å and 6 C at 3.30 Å (of which 3 C are now 3.53 to 3.68 Å away and 3 O are now 3.50 to 3.71 Å away), and lies 0.7 Å off the site. At a charge of −3, with one unpaired electron and 95% of the atoms' spin on one Ce, it has 7 O at 2.30 to 3.19 Å and 4 C at 2.69 to 3.26 Å, where Ba had 12 O at 2.82 to 3.08 Å and 6 C at 3.30 Å (of which 3 C are now 3.54 to 3.87 Å away and 5 O are now 3.05 to 3.82 Å away), and lies 0.8 Å off the site.", "Formation energy, not settled: 1.07 eV with the Fermi level in mid-gap (−2.72 eV at the valence-band top and −0.13 eV at the conduction-band bottom), under the conditions of growth that favour the defect most, with chemical potentials, counted from the elements at 0 K, of −6.60 eV for Ce and −5.42 eV for Ba, in equilibrium with elemental C, solid BaCO₃ from the Materials Project, solid CeO₂ from the Materials Project and solid Ce₂(CO₃)₃ (structure by analogy). Where the energy is below zero, the defect would form until it had moved the Fermi level. These energies put the crystal 2 meV per atom above its competing phases of other formulas, which is within the functional's error, so it is taken as level with them, which narrows the chemical potentials' range or fixes them.", "At a charge of −1 the defect can capture a hole from the valence-band top, which frees 4.50 eV. Its luminescence isn't settled, since its levels aren't, so these numbers are only for information. The atoms then move, by 11.7 amu^½ Å in mass-weighted distance, and give 1.62 eV to phonons, so the emission peaks at 2.88 eV. Of that relaxation, 0.53 eV is the correction for the cell's size, mostly for the ions' polarisation beyond it. The motion and its forces are only those within the cell. By the forces that set off that motion, the phonons' mean energy is 108 meV, and so the Huang–Rhys factor is 15. That makes the band 0.99 eV wide at half its height in the cold, and 1.00 eV at 300 K. The two states' parabolas cross 1.3 eV up, which is the classical barrier to capture without light. Any error in HSE06's gap passes into these energies. This capture is at the level (0/−1), 4.50 eV above the valence-band top and 1.75 eV below the conduction-band bottom. That isn't among the levels above, since the state at a charge of 0 misses being stable by 0.25 eV where it comes nearest. In that state, with two unpaired electrons and 83% of the atoms' spin on one Ce, it has 10 O at 2.55 to 3.18 Å and 5 C at 2.91 to 3.47 Å, where Ba had 12 O at 2.82 to 3.08 Å and 6 C at 3.30 Å (of which 1 C is now 3.55 Å away and 2 O are now 3.57 Å away), and lies 0.3 Å off the site.", "At a charge of +2, 0, −2 and −4 at least one starting structure didn't settle, or rearranged the whole cell, and is left out. Where Ce has a partly filled d or f shell, its levels are less sure, since r²SCAN misplaces such a shell. Spin–orbit coupling is left out, though it is strong in the f shell of Ce.", "Another form of this crystal is 1 meV per atom lower, so this one may be unstable to a distortion that this supercell can't hold."]}, "run_times": {"this_property": ["Our DFT code, r²SCAN single point, 2 runs (10 atoms): 4 s (81 k-points) and 7 s (320 k-points) on 4 vCPUs (Intel Xeon).", "Our DFT code, HSE06 single point (10 atoms, 50 k-points): 8 s on 16 vCPUs (AMD EPYC).", "Our DFT code, r²SCAN single point with band energies (10 atoms, 196 k-points, bands at 4 k-points): 7 s on 4 vCPUs (Intel Xeon).", "Our DFT code, r²SCAN DFPT Γ-point phonons, permittivity and Born charges with their ground state (10 atoms, 81 k-points, further k-points of its own for the field's response): 10 s on 16 vCPUs (AMD EPYC).", "pydefect, finite-size charge corrections, 26 runs: 2 to 4 s each on 4 vCPUs, summing to 67 s.", "Its runs, timed or not, include those on the perfect crystal, and any on an element, but not those behind its hull of competing phases."]}}